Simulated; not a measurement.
{"formula": "Ba2TbNbO6", "space_group": "I4/m", "property": "band gap under pressure", "method": {"name": "r²SCAN, from cells of slightly less and more volume with the shape and atoms relaxed, at 0 K", "program": "our DFT code", "known_error": "In our tests of r²SCAN on nine mostly stiff crystals without moments, the gap's dE/d ln V was on average 1.0 eV from the measured one and its dE/dP 7 meV per GPa, though a soft crystal's error per GPa can be many times that; none of those tests used our PAW files with 4f in the core."}, "notes": ["With 4f held in the core, the band edges are those of the other electrons, and the real crystal may have a 4f level between them.", "The remaining notes are on the crystal's structure and ground state.", "Tb is calculated as trivalent, with its 4f electrons held in the core, so their moment and levels are left out. Its PAW file is pslibrary's, regenerated with an added f projector that was set by agreement with VASP.", "Tb's filled 4f level can really lie above the anions' bands, and narrow the gap greatly.", "The gap in r²SCAN is usually too narrow, unless a real 4f level lies inside it."], "caution": "Some of these results are doubtful; see the notes after them.", "values": {"gap_slope_with_pressure_meV_per_GPa": 19.0, "gap_slope_with_log_volume_eV": -2.73, "least_direct_gap_slope_with_log_volume_eV": -3.0, "hydrostatic_bulk_modulus_GPa": 144}, "structure": {"cell": {"a": 5.975, "c": 8.518}, "sites": [["Ba", "4d", 0, 0.5, 0.25], ["Tb", "2a", 0, 0, 0], ["Nb", "2b", 0, 0, 0.5], ["O", "4e", 0, 0, 0.2651], ["O", "8h", 0.2343, 0.2967, 0]], "relaxed_in": "r²SCAN", "starting_structure": "a measured one from the Crystallography Open Database"}, "ground_state": {"method": "r²SCAN", "program": "our DFT code", "energy_above_hull_meV_per_atom": 0, "band_gap_eV": 3.6, "magnetic_order_without_4f_moments": "none"}, "notes_on_the_results": {"notes": ["With 2% less and more volume (steps of 0.02 in ln V), and the shape and atoms relaxed, the pressure changes by +3.00 and −2.75 GPa, which is a bulk modulus of 144 GPa. Each 1% of volume changes a by 0.36% and c by 0.27%.", "The r²SCAN gap changes by +54 meV when squeezed and by −55 meV when stretched, so dE/d ln V is −2.73 eV and dE/dP is 19.0 meV per GPa.", "The least direct gap changes by +61 meV when squeezed and by −60 meV when stretched, so its dE/d ln V is −3.00 eV and its dE/dP is 20.9 meV per GPa.", "Its elastic constants didn't settle whether the structure is mechanically stable, and these results are for it with its symmetry kept."]}, "run_times": {"this_property": ["Our DFT code, r²SCAN relaxation in a fixed cell, 5 runs (10 atoms, 245 k-points): from 7 s (1 step) to 17 s (4 steps) on 16 vCPUs (AMD EPYC), summing to 53 s.", "Our DFT code, r²SCAN single point with band energies, 3 runs (10 atoms, 4×4×4 k-mesh, bands at 46 k-points): 11 to 12 s each on 4 vCPUs (AMD EPYC), summing to 34 s.", "Together these used 16 vCPU-minutes."]}}